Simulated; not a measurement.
{"formula": "AgCd2PuO6", "space_group": "R3", "property": "relaxed structure and formation energy", "method": {"name": "r²SCAN+U (U = 1 eV on Pu)", "program": "dft", "known_error": "On 18 oxides and halides of Np and Pu in our tests, each left out of the fit of its elements' energies, it missed measured formation enthalpies by 0.04 eV per atom on average, but, partly against estimated enthalpies, it put some halides 0.05 to 0.27 too low."}, "notes": ["A learned potential took the relaxation's first steps, and DFT finished it. No distortion of lower symmetry was looked for, except any that an order of spins or orbitals brings, so the crystal may be unstable against one.", "The values with spin–orbit coupling rest on a further run, with no atom moved and the spins started along c. All the others leave it out.", "The hull is built from a list of measured and predicted phases of these elements, in the same method. Most of those were relaxed by a learned potential and then loosely by DFT, which in a few left the potential's cell as it was.", "The energies of the metals with a U, and of O₂, F₂ and Cl₂, each have a shift that is fitted to measured formation enthalpies.", "The density takes Pu's mass number as 244.", "A label such as Cd1 counts that element's sites, in the structure's order.", "The formation energy is relative to fcc Ag, hcp Cd, Pu's fitted energy and O₂'s fitted energy.", "Our list of phases has no other structure of this formula, so none was compared.", "The moments on plutonium are the spins alone, without the orbital moment, which opposes the spin and is usually as large or larger. The real moments on plutonium, and their order, may be quite different, or they may vanish.", "Plutonium has no stable isotope, so this crystal is radioactive.", "Its gap is called direct or indirect in the zone of the magnetic cell, which is twice as large as the crystal's primitive cell and folds its bands.", "The formation energy isn't corrected for spin–orbit coupling.", "In our tests on NpO₂ and PuO₂, the gap in r²SCAN+U was 0.9 to 1.4 eV too narrow (against the measured gaps in McCleskey et al., J. Appl. Phys. 113, 013515, 2013).", "r²SCAN+U can choose the wrong magnetic order, or give one to a crystal that really has none."], "caution": "Some of these results are doubtful; see the notes after them.", "values": {"formation_energy_eV_per_atom": -1.548, "energy_above_hull_meV_per_atom": 129, "band_gap_eV": 0.84, "gap_is_direct": false, "least_direct_gap_eV": 1.03, "density_g_per_cm3": 7.99, "volume_Å3_per_atom": 13.99, "magnetic_order": "antiferromagnetic", "kind_of_order_is_decided_in_this_method": true, "net_moment_μB_per_formula_unit": 0.0, "band_gap_with_spin_orbit_eV": 0.87, "dimensions_of_bonding": 3, "is_polar": true, "nearest_neighbours_Å": {"Pu–O": 2.02, "Cd–O": 2.22, "Ag–O": 2.3}, "neighbours": {"Ag": "6 O (3 at 2.30 and 3 at 2.46 Å) [AgO₆ octahedron, angles 83 to 99°]", "Cd1": "6 O (3 at 2.23 and 3 at 2.45 Å) [CdO₆ octahedron, angles 74 to 108°]", "Cd2": "6 O (3 at 2.22 and 3 at 2.49 Å) [CdO₆ octahedron, uneven bonds, angles 67 to 109°]", "Pu": "6 O (3 at 2.02 and 3 at 2.04 Å) [PuO₆ octahedron, angles 86 to 94°]", "O1": "1 Pu at 2.02 Å, 2 Cd at 2.23 and 2.49 Å and 1 Ag at 2.30 Å", "O2": "1 Pu at 2.04 Å, 2 Cd at 2.22 and 2.45 Å and 1 Ag at 2.46 Å"}, "shortest_distances_of_other_pairs_Å": {"Ag–Cd": 3.15, "Cd–Pu": 3.17}, "lowest_mixture_of_other_formulas": [{"formula": "Ag2CdO4", "space_group": "I4_1/a", "share_of_atoms": 0.35, "formation_energy_eV_per_atom": -0.552, "structure_is_by_analogy": true}, {"formula": "CdO", "space_group": "Fm-3m", "share_of_atoms": 0.3, "formation_energy_eV_per_atom": -1.331, "structure_is_from": "the Materials Project"}, {"formula": "PuO2", "space_group": "Fm-3m", "share_of_atoms": 0.3, "formation_energy_eV_per_atom": -3.613, "structure_is_from": "the Materials Project"}, {"formula": "O2", "share_of_atoms": 0.05}], "energy_above_that_mixture_meV_per_atom": 129}, "structure": {"cell": {"a": 5.674, "c": 15.051}, "sites": [["Ag", "3a", 0, 0, 0], ["Cd", "3a", 0, 0, 0.2091], ["Cd", "3a", 0, 0, 0.722], ["Pu", "3a", 0, 0, 0.5112], ["O", "9b", 0.0081, 0.7241, 0.5944], ["O", "9b", 0.0438, 0.3517, 0.1055]], "relaxed_in": "r²SCAN+U (U = 1 eV on Pu)", "before_relaxation": {"source": "a calculated one from the Alexandria database", "space_group": "R3", "cell": {"a": 5.735, "c": 15.355}, "sites": [["Ag", "3a", 0, 0, 0], ["Cd", "3a", 0, 0, 0.2079], ["Cd", "3a", 0, 0, 0.7215], ["Pu", "3a", 0, 0, 0.5124], ["O", "9b", 0.0078, 0.7243, 0.5947], ["O", "9b", 0.0439, 0.3546, 0.1072]]}}, "notes_on_the_results": {"notes": ["Through its 6 O, Ag shares a face with 1 Cd, edges with 3 Cd, and corners with 3 Cd and 6 Pu. Through its 6 O, Cd1 shares a face with 1 Ag, edges with 3 Pu, and corners with 3 Ag and 6 Cd (Cd–O–Cd 118 to 128°). Through its 6 O, Cd2 shares a face with 1 Pu, edges with 3 Ag, and corners with 6 Cd (Cd–O–Cd 118 to 128°) and 3 Pu. Through its 6 O, Pu shares a face with 1 Cd, edges with 3 Cd, and corners with 6 Ag and 3 Cd.", "Occupations of the f shells' natural orbitals, out of 1 for each spin, with U = 1 eV on Pu: Pu, majority 0.99, 0.55, 0.54 × 2, 0.24 × 2, 0.23 and minority 0.32 × 3, 0.19 × 2, 0.18, 0.01. These 5f orbitals are found without spin–orbit coupling, which would mix them, so the real states are combinations of them.", "The electrons with a U may settle in several states, and this is the lowest that a search found in this cell."]}, "run_times": {"relaxation_and_ground_state": ["The learned potential PET-OMat, first guess at the structure, which DFT may not use (10 atoms): 8 s on 4 vCPUs (Intel Xeon).", "r²SCAN+U single point, 8 runs: from 22 s (20 atoms, 25 k-points, spin-polarised, light settings) to 60 s (20 atoms, 64 k-points, spin-polarised, light settings) on 4 vCPUs (Intel Xeon), summing to 4.5 min.", "r²SCAN+U single point, 7 runs (spin-polarised): from 21 s (10 atoms, 4×4×4 k-mesh) to 47 s (20 atoms, 196 k-points) on 16 vCPUs, summing to 4.1 min.", "r²SCAN+U search for the lowest filling of the orbitals, 2 runs (16 k-points, spin-polarised, light settings): 21 s (20 atoms) and 82 s (10 atoms) on 4 vCPUs (Intel Xeon).", "r²SCAN+U relaxation (10 atoms, 5×5×5 k-mesh, spin-polarised, 9 steps): 1.7 min on 16 vCPUs (Intel Xeon).", "r²SCAN+U single point with band energies, 3 runs (20 atoms, spin-polarised): from 42 s (49 k-points, bands at 10 k-points) to 2.6 min (196 k-points, bands at 99 k-points) on 16 vCPUs (Intel Xeon), summing to 4.8 min.", "r²SCAN+U+SOC single point with band energies (20 atoms, 49 k-points, bands at 10 k-points): 3.3 min on 16 vCPUs (Intel Xeon).", "Together these used 4.1 vCPU-hours."]}}